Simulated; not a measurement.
{"kind": "a ferroelectric domain wall's energy and its barrier to moving", "material": "LiI", "phase": "wurtzite (P6₃mc), whose non-polar parent has flat hexagonal layers. That phase is assumed, and needn't be the stable one, nor switch in practice", "condition": "on its own relaxed lattice", "wall": "180° wall on (11-20), the armchair inversion boundary", "method": "Plane-wave PAW DFT at 0 K, with no applied field and no zero-point energy, in our DFT code, whose builds are named with the runs below. The main method is r²SCAN+rVV10, on whose forces the structures were relaxed. The periodic cell has 60 sites and two walls, and is 34 Å long. Its first two vectors are the single domain's, and its third was free. The two domains were joined at a plane and relaxed, from 3 starts. The learned potential PET-MAD then relaxed 15 shaken or shifted copies of one wall, and DFT tried 1 of the other forms that it found. The step is a climbing elastic band of 7 images, on which one wall moves by 2.25 Å to its next like place, everywhere at once. PET-MAD relaxed 4 starting paths, and DFT 1 of them, with steps that the potential proposed. All that was done again in r²SCAN and PBEsol, each from its own relaxed crystal. The values in LDA and HSE06 are single points on the main method's structures, stretched to each one's own lattice, which tend to agree better than separate relaxations would. Our DFT code's energies are on a 3×3×1 k-mesh through Γ, where the relaxations had it shifted, at a cutoff of 390 eV (300 in HSE06). Its search for lower electronic states was on for each of those points, which were closed shells, without spin. A real wall moves far more easily, by small nuclei and with the help of heat.", "numerical_checks": "In a few early wurtzites and PbTiO₃, VASP's wall energies and barriers on the same structures lay within 3% of these. In 19 walls a search three times as wide changed no energy by over 0.1%, and lowered no barrier by over 3.4 mJ/m² (7%). In short cells of 17 wurtzites and PbTiO₃ the RPA's wall energies lay 3 to 14% over r²SCAN's, and its barriers within 9%. In AgI, CuI and CuBr its energies were 25 to 290% higher, and its barriers up to 41%. In nine fluorites its energies lay within 3%, but for the Pbca wall's, which were about 10 mJ/m² (35 to 71%) lower, and its barriers were up to 54% higher. In longer cells GaN's values moved by under 1%, and the energy and barrier of PbTiO₃'s 90° wall by 1.5 and 11%.", "series": ["Domain walls in LiI, on its own relaxed lattice, changing the wall", "The 180° wall on (11-20), the armchair inversion boundary, in bulk LiI that is strained across its polar axis, changing the biaxial strain", "The 180° wall on (11-20), the armchair inversion boundary, in crystals of the wurtzite family on their own lattices, changing the crystal"], "lab_check": "No measured barrier or binding energy was found, nor any directly measured wall energy, so those are unchecked. The main method met five of six marks on walls' structure and gap, which were set beforehand. At GaN's (10-10) wall one domain's Ga layers lie 7.5 pm along c from the other's N layers, against a measured 8 ± 1 (7% less), and the wall expands by 4.7 pm, against 0 ± 4, which is the miss (1.7% of the planes' spacing; Labat et al., doi:10.1021/acsnano.5b03857). That plane is lower than (11-20), as is seen. The gap there is unchanged within 0.4%, where luminescence suggests a fall of 0.55% (arXiv:1607.04036). That met its mark only barely, so small changes of a gap shouldn't be trusted. In GaN with 31% Sc, the steps between facing columns are 2% larger for the metals, and 15% smaller for N, than those imaged in a film that its authors modelled at that share (arXiv:2312.08645).", "wall_energy_mJ_per_m2": {"r²SCAN+rVV10": 32.7, "r²SCAN": 27.1, "PBEsol": 26.8, "LDA": 34.4, "HSE06": 24.8}, "barrier_to_one_step_mJ_per_m2": {"r²SCAN+rVV10": 31.9, "r²SCAN": 29.5, "PBEsol": 29.9, "LDA": 35.0, "HSE06": 27.8}, "agreement": "The methods agree on the sign of the wall's energy, and span 28% of the largest value. The methods agree on the sign of the barrier, and span 21% of the largest value.", "frame": "The wall lies in the xy plane, with the domain A above it and B below, and a step moves it upwards, so that B grows. From the non-polar parent, A's cations are shifted against its anions towards +x, and B's towards −x, and at a 90° wall both towards +z as well. A row is a line of atoms along x.", "in_r²SCAN+rVV10": {"single_domain": {"lattice_Å": {"a": 4.503, "c": 7.313}, "change_of_polarisation_as_the_wall_passes_by_Berry_phases_µC_per_cm2": 44.7}, "expansion_across_the_wall_pm": 7, "offset_of_A's_cation_lattice_from_B's_along_x_and_y_pm": [149, 0], "rows_across_the_wall": {"columns": "element, height above the wall (Å), shift along x (Å) from the middle of its three anions in the basal plane and the two along c", "rows": ["Li -7.9 -0.899", "Li -7.9 -0.899", "Li -5.6 -0.903", "Li -5.6 -0.903", "Li -3.4 -0.892", "Li -3.4 -0.892", "Li -1.1 -0.835", "Li -1.1 -0.835", "Li 1.1 0.835", "Li 1.1 0.835", "Li 3.4 0.893", "Li 3.4 0.893", "Li 5.6 0.903", "Li 5.6 0.903", "Li 7.9 0.900", "Li 7.9 0.900"]}, "bonds_and_charges": {"about": "An ion's neighbours are the counter-ions within 1.27 times the mean of its three shortest bonds.", "in_a_domain": {"Li": {"ions_by_number_of_neighbours": {"4": 2}, "shortest_mean_longest_bond_Å": [2.749, 2.752, 2.758], "least_and_most_Bader_charge": [0.89, 0.89]}, "I": {"least_and_most_Bader_charge": [-0.89, -0.89]}}, "within_2.9_Å_of_the_wall": {"Li": {"ions_by_number_of_neighbours": {"4": 4}, "shortest_mean_longest_bond_Å": [2.734, 2.754, 2.778], "least_and_most_Bader_charge": [0.89, 0.89]}, "I": {"least_and_most_Bader_charge": [-0.89, -0.89]}}, "the_same_at_the_top_of_the_step": {"Li": {"ions_by_number_of_neighbours": {"3": 1, "4": 5}, "shortest_mean_longest_bond_Å": [2.698, 2.744, 2.812], "least_and_most_Bader_charge": [0.89, 0.9]}, "I": {"least_and_most_Bader_charge": [-0.9, -0.89]}}}, "step": {"wall's_area_in_the_cell_Å2": 57.0, "images'_energies_meV": [0, 50, 113, 78, 37, 78, 113, 50, 0], "share_of_the_step's_dipole_by_formal_charges": [0.0, 0.1, 0.28, 0.41, 0.5, 0.59, 0.72, 0.9, 1.0], "furthest_move": "Li, by 1.47 Å", "order": "The cell's 2 moving rows go one after another.", "field_that_would_tilt_every_image_below_the_start_to_first_order_MV_per_cm": 14.0}}, "in_r²SCAN": {"lattice_Å": {"a": 4.545, "c": 7.374}, "change_of_polarisation_as_the_wall_passes_by_Berry_phases_µC_per_cm2": 43.9}, "in_PBEsol": {"lattice_Å": {"a": 4.495, "c": 7.26}, "change_of_polarisation_as_the_wall_passes_by_Berry_phases_µC_per_cm2": 44.6}, "band_edges": {"about": "On the k-mesh, with the potentials lined up in the middles of the domains.", "r²SCAN+rVV10": {"gap_of_a_single_domain_eV": 5.036, "gap_of_the_cell_with_walls_eV": 5.002, "shifts_of_its_valence_and_conduction_edges_eV": [0.04, 0.0]}, "HSE06": {"gap_of_a_single_domain_eV": 5.411, "gap_of_the_cell_with_walls_eV": 5.379, "shifts_of_its_valence_and_conduction_edges_eV": [0.04, 0.01]}}, "structure_in_r²SCAN+rVV10": {"about": "The atoms within 5.5 Å of the plane where the domains were joined, in Å.", "cell": [[7.313, 0.0, 0.0], [0.0, 7.799, 0.0], [0.0, 3.899, 33.919]], "atoms": ["Li -0.763 6.392 -3.404", "Li 2.894 1.149 -3.404", "I 0.138 1.186 -3.416", "I 3.794 6.355 -3.416", "Li -0.774 2.516 -1.199", "Li 2.882 5.025 -1.199", "I 0.105 5.104 -1.140", "I 3.761 2.437 -1.140", "Li 0.731 6.415 1.208", "Li 4.388 1.125 1.208", "I -0.148 1.204 1.149", "I 3.508 6.337 1.149", "Li 0.720 2.492 3.412", "Li 4.376 5.048 3.412", "I -0.180 5.085 3.426", "I 3.476 2.455 3.426"]}, "run_times": ["r²SCAN+rVV10 relaxation of the unit cell in our DFT code, with starts or steps proposed by the learned potential PET-MAD, and its Berry phases (4 atoms): 27 s on 8 vCPUs (AMD EPYC).", "r²SCAN+rVV10 relaxations and elastic bands of a clean wall in our DFT code, with starts or steps proposed by the learned potential PET-MAD (60 atoms): 1,274 s on 16 vCPUs (Intel Xeon).", "r²SCAN+rVV10 single points in our DFT code, with a search for lower electronic states (60 atoms): 167 s on 16 vCPUs (Intel Xeon).", "LDA relaxation of the unit cell in our DFT code, with starts or steps proposed by the learned potential PET-MAD, and its Berry phases (4 atoms): 56 s on 8 vCPUs (Intel Xeon).", "LDA single points in our DFT code, with a search for lower electronic states (60 atoms): 112 s on 16 vCPUs (Intel Xeon).", "HSE06 relaxation of the unit cell in our DFT code, with starts or steps proposed by the learned potential PET-MAD (4 atoms): 31 s on 8 vCPUs (AMD EPYC).", "HSE06 single points in our DFT code, with a search for lower electronic states (60 atoms): 960 s on 16 vCPUs (Intel Xeon).", "r²SCAN relaxation of the unit cell in our DFT code, with starts or steps proposed by the learned potential PET-MAD, and its Berry phases (4 atoms): 21 s on 8 vCPUs (AMD EPYC).", "r²SCAN relaxations and elastic bands of a clean wall in our DFT code, with starts or steps proposed by the learned potential PET-MAD (60 atoms): 693 s on 16 vCPUs (AMD EPYC).", "r²SCAN single points in our DFT code, with a search for lower electronic states (60 atoms): 83 s on 16 vCPUs (Intel Xeon).", "PBEsol relaxation of the unit cell in our DFT code, with starts or steps proposed by the learned potential PET-MAD, and its Berry phases (4 atoms): 49 s on 8 vCPUs (Intel Xeon).", "PBEsol relaxations and elastic bands of a clean wall in our DFT code, with starts or steps proposed by the learned potential PET-MAD (60 atoms): 950 s on 16 vCPUs (Intel Xeon).", "PBEsol single points in our DFT code, with a search for lower electronic states (60 atoms): 74 s on 16 vCPUs (Intel Xeon)."]}